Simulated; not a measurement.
{"formula": "C16H10Fe4O12S4", "space_group": "P-1", "property": "spin–orbit splittings at the band edges", "method": {"name": "r²SCAN with spin–orbit coupling", "program": "dft", "known_error": "In our tests on 11 semiconductors with no atom heavier than tellurium, r²SCAN's split-off energies were typically 5% under the measured ones (in Carrier and Wei, arXiv:cond-mat/0403409), while its gaps are usually too narrow, and its spin splittings have had only one test against measurement (Sakano et al., arXiv:1205.3005)."}, "notes": ["The bands, and so the gap, were made self-consistent with spin–orbit coupling, with no atom moved.", "The crystal has an inversion, which with time reversal keeps every level twofold, so no band's spins are split.", "Coordinates of k are in the reciprocal axes of the conventional cell.", "The remaining notes are on the crystal's structure and ground state.", "In a crystal of molecules, the gap in r²SCAN+rVV10 was typically 35 to 45% narrower than by G₀W₀ in our tests."], "values": {"r²SCAN_gap_without_the_coupling_eV": 2.42, "r²SCAN_gap_with_the_coupling_eV": 2.42, "valence_top_at": "zone-boundary point k = (0, 0, 0.5)", "conduction_bottom_at": "Γ", "valence_spin_splitting_meV": 0, "valence_spin_splitting_coefficient_α_eV_Å": 0, "conduction_spin_splitting_meV": 0, "conduction_spin_splitting_coefficient_α_eV_Å": 0}, "structure": {"cell": {"a": 8.161, "b": 9.12, "c": 9.671, "alpha": 85.23, "beta": 70.76, "gamma": 65.58}, "sites": [["Fe", "2i", 0.1581, 0.2667, 0.1316], ["Fe", "2i", 0.1843, 0.9959, 0.2251], ["H", "2i", 0.14, 0.4084, 0.5792], ["H", "2i", 0.2459, 0.4614, 0.403], ["H", "2i", 0.3405, 0.1152, 0.5043], ["H", "2i", 0.3841, 0.3708, 0.5183], ["H", "2i", 0.4531, 0.1649, 0.3284], ["C", "2i", 0.0592, 0.9631, 0.6938], ["C", "2i", 0.0925, 0.6265, 0.8134], ["C", "2i", 0.1679, 0.2453, 0.9491], ["C", "2i", 0.1955, 0.9019, 0.0684], ["C", "2i", 0.2312, 0.4265, 0.1189], ["C", "2i", 0.2872, 0.8214, 0.315], ["C", "2i", 0.2692, 0.3713, 0.4841], ["C", "2i", 0.3225, 0.2044, 0.4218], ["O", "2i", 0.1696, 0.2319, 0.8316], ["O", "2i", 0.2187, 0.9318, 0.643], ["O", "2i", 0.1993, 0.8446, 0.9657], ["O", "2i", 0.2546, 0.5594, 0.7785], ["O", "2i", 0.2779, 0.53, 0.1128], ["O", "2i", 0.3524, 0.707, 0.3716], ["S", "2i", 0.1243, 0.2081, 0.3696], ["S", "2i", 0.4345, 0.0527, 0.1086]], "relaxed_in": "r²SCAN+rVV10", "starting_structure": "a measured one from the Crystallography Open Database"}, "ground_state": {"method": "r²SCAN+rVV10", "program": "dft", "energy_above_hull_meV_per_atom": 272, "magnetic_order": "none"}, "notes_on_the_results": {"notes": ["Without the coupling, neither edge is a threefold level that lies clear of the other bands, so no split-off energy is given.", "The remaining notes are on the crystal's structure and ground state.", "Its volume ends 9% smaller than in the measured structure from which it began. The calculation leaves out thermal and zero-point expansion."]}, "run_times": {"this_property": ["r²SCAN single point, 2 runs (46 atoms): 6 s (18 k-points) and 18 s (75 k-points) on 16 vCPUs (AMD EPYC).", "r²SCAN single point with band energies, 2 runs (46 atoms, 18 k-points): 9 s (bands at 16 k-points) and 18 s (bands at 97 k-points) on 16 vCPUs (AMD EPYC).", "r²SCAN+SOC single point with band energies (46 atoms, 18 k-points, with a search for the band edges over many further k-points): 33 s on 16 vCPUs (Intel Xeon).", "Together these used 22 vCPU-minutes."]}}